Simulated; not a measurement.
{"formula": "BaFeN3", "space_group": "Cmcm", "property": "magnetocrystalline anisotropy and orbital moments", "method": {"name": "r²SCAN with spin–orbit coupling, in the projected form, by second variation", "program": "dft", "known_error": "On insulators with first-row d³ or high-spin d⁵ ions in our tests, it missed the measured anisotropy by up to 0.35 meV per magnetic atom. On eight of those in the DFT code, second variation missed by up to 0.13 meV, which was half of that crystal's measured value, and gave the wrong sign for one with a tiny anisotropy. r²SCAN has no unique form for spins that can tilt. On 60 random magnets with small cells, in the DFT code but with older PAW data and coarser k-meshes, the spin–orbit part in its multicollinear form, which we trust less, differed from the projected form's by a median of 21%, and had the other sign for 6. In the projected form, second variation came within 10% of self-consistent runs for 56 of the 58 of those that had both."}, "notes": ["In the calculated order, spins are opposed in all of the Fe–Fe pairs at 3.63 Å and in none at 4.16 Å. The real crystal's pattern can be another.", "The anisotropy is for 0 K, and includes the dipolar energy. We haven't tested the orbital moments against measurements.", "An element's sites are numbered as they come in the structure.", "The remaining notes are on the crystal's structure and ground state.", "r²SCAN can choose the wrong magnetic order, or give one to a crystal that really has none."], "caution": "The crystal's structure or ground state is in some doubt; see the notes after the results.", "values": {"anisotropy_constant_MJ_per_m3": 0.39, "anisotropy_energy_meV_per_magnetic_atom": 0.18, "easy_axis": "b", "direction_is_clear_of_the_known_error": false, "orbital_moments_μB": {"spins along b": {"Fe": 0.023}, "spins along a": {"Fe": 0.017}}}, "structure": {"cell": {"a": 4.163, "b": 12.613, "c": 5.78}, "sites": [["Ba", "4c", 0, 0.3789, 0.25], ["Fe", "4c", 0, 0.0868, 0.25], ["N", "4a", 0, 0, 0], ["N", "8g", 0.1478, 0.6785, 0.25]], "relaxed_in": "r²SCAN", "starting_structure": "a calculated one from the Alexandria database"}, "ground_state": {"method": "r²SCAN", "program": "dft", "energy_above_hull_meV_per_atom": 0, "magnetic_order": "antiferromagnetic"}, "notes_on_the_results": {"notes": ["Spin–orbit coupling is added to the collinear state by second variation. In r²SCAN the spin moments within atomic spheres are Fe ±2.45, N2 ±0.15 μB. Without spin–orbit coupling, and on a rough k-mesh, the gap is about 0.4 eV.", "The easiest direction comes out as b. Spins along a cost 0.183 meV per magnetic atom more, and along c, the hardest, 0.187. The barrier between the first two is K = 0.387 MJ/m³, to within about 0.033 from the k-points and their smearing. In our tests on insulators semilocal functionals have missed by as much as this K, so which direction is easiest is in some doubt.", "In meV per magnetic atom, the energy along a less that along b is made of +0.183 from spin–orbit coupling in second variation and +0.001 from the dipolar fields between the atoms (without a sample's shape). Half the change in each element's spin–orbit energy is Ba +0.033, Fe +0.162, N −0.013. That splits what two elements cause together equally between them, and would add up to the first part if second order were exact.", "Orbital moments are means over a site's atoms, projected on orthogonalised (Löwdin) atomic orbitals, in second variation, and positive where parallel to the atom's spin.", "The dipolar part is summed over the spin density of the run without spin–orbit coupling. It leaves out each atom's field on itself, taking an atom to be all the points that lie nearest to it. With touching spheres as the atoms, it would be +0.007 meV per magnetic atom, in place of +0.001.", "In its projected form, r²SCAN sees the spin density only along the direction that is being tested, so a tilt of the spins away from that direction has no exchange field.", "The finest k-mesh has 1,080 points, with a smearing of 0.05 eV. The directions are compared by their free energies at that smearing. The PAW data and the cutoff, of 561 eV, are the defaults of the DFT code.", "The remaining notes are on the crystal's structure and ground state.", "Without a U, the gap in r²SCAN of a compound with moments on an open d shell can be several times too narrow."]}, "run_times": {"this_property": ["r²SCAN single point (10 atoms, 135 k-points, spin-polarised): 38 s on 4 vCPUs (Intel Xeon).", "NumPy and SciPy, dipolar sum over the spin density: 12 s on 4 vCPUs (Intel Xeon).", "r²SCAN single point with force-theorem magnetic anisotropy, continued from the converged state (10 atoms, 135 k-points, 1,080-point k-mesh for the non-self-consistent bands, spin-polarised): 5.8 min on 4 vCPUs (Intel Xeon).", "Together these used 27 vCPU-minutes."]}}